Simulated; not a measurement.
{"formula": "Ba2Ho(BO3)2Cl", "space_group": "P2_1/m", "property": "point defect", "of": {"defect": "Mn on Ho's site"}, "method": {"name": "r²SCAN supercell at one k-point, searched from several starting structures in PBEsol, corrected for its size, and set against HSE06's band edges", "program": "VASP 6.6.1, with our DFT code for the band edges and the permittivity, and pydefect 0.10.1 for the correction", "known_error": "Twenty-nine levels of Ti to Cu, nearly all in tetrahedral semiconductors, were 0.2 eV from measured ones on average, but both in gaps of over 3.5 eV were 0.8 too high; formation energies were 0.5 eV off for Schottky and Frenkel pairs, nearly all in halides, and a like calculation of neutral oxygen vacancies was 0.8 eV off."}, "notes": ["Charges from +4 to −2 were calculated, in a supercell of 96 atoms whose images lie 12.4 Å apart. There, at one mean-value k-point, away from Γ, VASP relaxed 39 defect structures with PBEsol, and then, with r²SCAN, the best at each charge that the defect held. A relaxation stops, often at its first step in the second functional, once it is predicted to gain under 4 meV more in the first or 8 meV in the second, and that gain is counted. One that runs out of steps may have up to 50 meV left. The size correction (after Kumagai and Oba) uses a static permittivity of 9.4 to 12.7 by axis.", "Only the nearest neighbours are listed, so longer bonds may be left out.", "The remaining notes are on the crystal's structure and ground state.", "Ho is calculated as trivalent, with its 4f electrons held in the core, so their moment and levels are left out. Its PAW file is pslibrary's, regenerated with an added f projector that was set by agreement with VASP.", "The gap in r²SCAN is usually too narrow, but the 4f levels that are left out, above all Pr's and Tb's, can really lie inside a wide gap, and make the real one narrower still."], "caution": "Some of these results are doubtful; see the notes after them.", "structure": {"cell": {"a": 6.412, "b": 5.297, "c": 11.283, "beta": 96.17}, "sites": [["Ba", "2e", 0.0915, 0.25, 0.205], ["Ba", "2e", 0.3433, 0.25, 0.5757], ["Ho", "2e", 0.3484, 0.25, 0.9138], ["B", "2e", 0.6232, 0.25, 0.2733], ["B", "2e", 0.7898, 0.25, 0.9278], ["O", "2e", 0.4761, 0.25, 0.3531], ["O", "2e", 0.9938, 0.25, 0.9075], ["O", "4f", 0.2921, 0.5272, 0.764], ["O", "4f", 0.3255, 0.5303, 0.0649], ["Cl", "2e", 0.8513, 0.25, 0.5869]], "relaxed_in": "r²SCAN", "starting_structure": "a measured one from the Crystallography Open Database"}, "values": {"stable_charges": null, "transition_levels": null, "formation_energy_with_fermi_level_at_valence_band_top_eV": null, "formation_energy_with_fermi_level_in_mid_gap_eV": null}, "ground_state": {"method": "r²SCAN", "program": "our DFT code", "energy_above_hull_meV_per_atom": 0, "magnetic_order_without_4f_moments": "none"}, "notes_on_the_results": {"notes": ["The band edges are HSE06's, by our DFT code, 5.8 eV apart. Aligned by the mean electrostatic potential, HSE06's valence-band top lies 0.81 eV below r²SCAN's, and its conduction-band bottom 0.29 eV above r²SCAN's, whose gap is 4.72 eV with the supercell's settings. The 4f electrons of Ho are held in the core, so any band edge, level or trapping that they would bring is left out. Unless it is said below, a deep level stays put while those edges move, so its depth changes by that edge's shift.", "The defect's levels aren't settled, since at a charge of +4, +3, +2, +1, 0, −1 and −2 a run didn't finish or didn't settle.", "The study goes on without counting those runs of the defect, so none of the numbers below is settled. That leaves no calculated state at a charge of +4 and +3, though one there may be stable. It may lie far lower, so any formation energy below may be far too high, and any charge beyond those that were calculated is a guess. As the Fermi level rises through the gap, the defect's charge goes from +1 to 0, then −1. (+1/0) lies 1.53 eV above the valence-band top and 4.29 eV below the conduction-band bottom. (0/−1) lies 2.55 eV above the valence-band top and 3.26 eV below the conduction-band bottom.", "At a charge of +1, with three unpaired electrons and 93% of the atoms' spin on one Mn, it has 6 O at 1.91 to 2.02 Å, where Ho had 7 O at 2.24 to 2.38 Å (of which 1 O is now 3.18 Å away), and lies 0.3 Å off the site. At a charge of 0, with four unpaired electrons and 96% of the atoms' spin on one Mn, it has 5 O at 1.97 to 2.13 Å, where Ho had 7 O at 2.24 to 2.38 Å (of which 2 O are now 2.71 Å away). At a charge of −1, with five unpaired electrons and 96% of the atoms' spin on one Mn, it has 7 O at 2.20 to 2.48 Å, where Ho had 7 O at 2.24 to 2.38 Å.", "Formation energy, not settled: 0.77 eV with the Fermi level in mid-gap (−0.40 eV at the valence-band top and −2.14 eV at the conduction-band bottom), under the conditions of growth that favour the defect most, with chemical potentials, counted from the elements at 0 K, of −1.75 eV for Mn and −6.88 eV for Ho, in equilibrium with solid HoMn₂O₅ from the Materials Project, solid Ba₂(BO₃)Cl (structure by analogy), solid Ba₂B₅O₉Cl from the Materials Project and solid Mn₃O₄. Where the energy is below zero, the defect would form until it had moved the Fermi level.", "At a charge of 0 the defect can capture an electron from the conduction-band bottom, which frees 3.26 eV. Its luminescence isn't settled, since its levels aren't, so these numbers are only for information. The atoms then move, by 4.2 amu^½ Å in mass-weighted distance, and give 1.77 eV to phonons, so the emission peaks at 1.49 eV. Of that relaxation, 0.40 eV is the correction for the cell's size, mostly for the ions' polarisation beyond it. The motion and its forces are only those within the cell. By the forces that set off that motion, the phonons' mean energy is 76 meV, and so the Huang–Rhys factor is 23. That makes the band 0.86 eV wide at half its height in the cold, and 0.91 eV at 300 K. The two states' parabolas cross 0.31 eV up, which is the classical barrier to capture without light. Any error in HSE06's gap passes into these energies.", "At a charge of +4, +3, +2, +1, 0, −1 and −2 at least one starting structure didn't settle, or rearranged the whole cell, and is left out. Where Mn has a partly filled d or f shell, its levels are less sure, since r²SCAN misplaces such a shell."]}, "run_times": {"this_property": ["Our DFT code, r²SCAN single point (24 atoms, 24 k-points): 29 s on 4 vCPUs (Intel Xeon).", "Our DFT code, HSE06 single point with band energies (24 atoms, 18 k-points, bands at 1 k-point): 70 s on 16 vCPUs (AMD EPYC).", "Our DFT code, r²SCAN single point with band energies (24 atoms, 64 k-points, bands at 4 k-points): 10 s on 16 vCPUs (AMD EPYC).", "Our DFT code, r²SCAN DFPT Γ-point phonons, permittivity and Born charges with their ground state (24 atoms, 24 k-points): 9.2 min on 16 vCPUs (AMD EPYC).", "pydefect, finite-size charge corrections, 21 runs: 2 to 4 s each on 4 vCPUs, summing to 55 s.", "Its runs, timed or not, include those on the perfect crystal, and any on an element, but not those behind its hull of competing phases."]}}